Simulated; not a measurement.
{"formula": "Na2Po5", "space_group": "C2/m", "property": "electric field gradients and quadrupole couplings", "method": {"name": "r²SCAN+rVV10", "program": "dft", "known_error": "In our tests on 74 crystals, 83 quadrupole couplings of various elements lay typically 10% from the measured ones, and within 25% four times in five, though small ones can be far off."}, "notes": ["The gradients are for atoms at rest. Vzz is the tensor's principal value of largest size. A coupling is the size of eQVzz/h, for the isotope's tabulated quadrupole moment Q (Stone, IAEA, INDC(NDS)-0833, 2021). A site's number counts its element's sites in the structure's order.", "Spin–orbit coupling is left out, which can move the gradients at and beside Po. In our tests it moved some heavy elements' by next to nothing, and Bi's in Bi₂Se₃ by over half.", "We haven't compared a gradient at Po1 and Po2 with measurement, so the known error doesn't cover it.", "The remaining notes are on the crystal's structure and ground state.", "Nearly all the compounds of Po from which the hull is built are copies of like elements' compounds, so a missing competing phase is likelier than usual."], "caution": "Some of these results are doubtful; see the notes after them.", "structure": {"cell": {"a": 10.535, "b": 8.637, "c": 5.916, "beta": 111.63}, "sites": [["Na", "4i", 0.3276, 0, 0.6867], ["Po", "2a", 0, 0, 0], ["Po", "8j", 0.1136, 0.2634, 0.759]], "relaxed_in": "r²SCAN+rVV10", "starting_structure": "a guess, made by putting other elements into another crystal's structure, with its cell estimated from like compounds, by learned potentials and a fit to DFT's volumes"}, "values": {"sites": {"Na": {"Vzz_1e21_V_per_m2": 0.44, "asymmetry": 0.35, "Vzz_axis": "at 87° to its shortest bond (to Po)", "isotope": "23Na", "quadrupole_coupling_size_MHz": 1.12, "highest_NQR_line_MHz": 0.569}, "Po1": {"Vzz_1e21_V_per_m2": -195, "asymmetry": 0.01}, "Po2": {"Vzz_1e21_V_per_m2": 106, "asymmetry": 0.96}}}, "ground_state": {"method": "r²SCAN+rVV10", "program": "dft", "energy_above_hull_meV_per_atom": 91, "magnetic_order": "none"}, "notes_on_the_results": {"notes": ["At Po1 and Po2, a coarser mesh of k-points may change the gradient by up to a quarter, or by 0.04 × 10²¹ V/m² where it is small.", "Where the asymmetry is near 1, Vzz's sign and axis say little."]}, "run_times": {"this_property": ["r²SCAN+rVV10 single point with electric field gradients, 2 runs (7 atoms): 32 s (800 k-points) and 92 s (1,694 k-points) on 16 vCPUs (Intel Xeon)."]}}